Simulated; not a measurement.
{"formula": "K2InNpBr8", "space_group": "P2/m", "property": "refractive index and optical absorption", "method": {"name": "r²SCAN+rVV10 by independent particles, moved to HSE06's gap, without excitons, local fields, phonons or spin–orbit coupling", "program": "dft", "known_error": "We have no test on magnets, and in our tests on 54 other crystals with direct gaps over 1.2 eV, it missed the refractive index measured below the gap by 3% on average."}, "notes": ["Spin–orbit coupling, which is left out, splits a partly filled f shell, and may change the gap and this spectrum markedly.", "The onsets share the error of HSE06's gap. We have no test on such magnets, and in our tests on four magnetic dioxides of actinides HSE06 missed the measured gap by 0.3 eV on average.", "The remaining notes are on the crystal's structure and ground state.", "A partly filled 5f shell has several states in r²SCAN, and a calculation can end in one that is up to 0.1 eV per atom above the lowest, with another gap and another ranking of the magnetic orders.", "The ground state's moments on neptunium are the spins alone, without the orbital moments that spin–orbit coupling brings. The real moments on neptunium, and their order, may be quite different, or they may vanish.", "r²SCAN puts the filled 5f levels of neptunium too high and the empty ones too low, so the real gap may be much wider than r²SCAN's, as it was by 1.5 to 2 eV in our tests of three dioxides.", "With spin–orbit coupling a gap in r²SCAN+rVV10 is usually too narrow, so it needn't be nearer the real one than the gap without.", "r²SCAN+rVV10 can choose the wrong magnetic order, or give one to a crystal that really has none."], "caution": "Some of these results are doubtful; see the notes after them.", "structure": {"cell": {"a": 6.947, "b": 8.605, "c": 7.136, "beta": 92.57}, "sites": [["K", "2i", 0, 0.2403, 0], ["In", "1g", 0.5, 0, 0.5], ["Np", "1h", 0.5, 0.5, 0.5], ["Br", "2m", 0.307, 0, 0.182], ["Br", "2n", 0.2793, 0.5, 0.1565], ["Br", "4o", 0.2671, 0.2361, 0.6271]], "relaxed_in": "r²SCAN+rVV10", "starting_structure": "a calculated one from the Alexandria database"}, "values": {"refractive_index_at_long_wavelengths": 1.79, "electronic_permittivity": 3.22, "refractive_index_at_589_nm": 1.86, "refractive_index_at_589_nm_by_polarisation": {"at 27° from a": 1.78, "at 29° from c": 1.88, "along b": 1.93}, "birefringence_at_long_wavelengths": 0.084, "birefringence_at_589_nm": 0.15, "abbe_number": null, "onset_of_direct_absorption_at_1_per_μm_eV": 2.46, "onset_above_band_gap_eV": 0.25, "onset_of_direct_absorption_at_10_per_μm_eV": 4.58, "direct_absorption_at_589_nm_per_μm": 0, "efficiency_of_an_ideal_solar_cell_0.5_μm_thick_by_direct_absorption_percent": 10.5}, "ground_state": {"method": "r²SCAN+rVV10", "program": "dft", "energy_above_hull_meV_per_atom": 93, "magnetic_order": "ferromagnetic", "kind_of_order_is_decided_in_this_method": false}, "notes_on_the_results": {"notes": ["Every transition is moved up by 1.19 eV, which makes the least direct gap 2.22 eV, as in HSE06. That is also its band gap.", "The transition across r²SCAN+rVV10's least direct gap, at Γ, is weak: its Kane energy 2|p|²/m is 0.08 eV, as a mean over polarisations. The first transition at that point whose mean Kane energy is 1 eV or more lies 2.24 eV higher.", "Some polarisation reaches 1 per μm at 2.29 eV, but from 3.13 to 4.06 eV none does, and only at 4.33 eV do they all. The first polarisation lies at 21° from c and the last at 27° from a, 45° apart. In between, the strongest absorption falls back to 0.00 per μm, at 3.66 eV.", "Up to 9 eV, the mean ε₂, smoothed by 0.1 eV, has peaks of 0.60 at 2.6 eV, 1.3 at 4.9 eV, 0.71 at 6.0 eV and 3.7 at 6.9 eV.", "The mean index rises by 0.1567 from 656 to 486 nm, for an Abbe number of 5.5, which doesn't count, since the crystal absorbs at or near those wavelengths.", "Sunlight (AM1.5G) offers 10.3 mA/cm² above the band gap of 2.22 eV, of which a film 500 nm thick on a mirror, with no reflection at its front, absorbs 6.0. With only the radiative loss of a perfect absorber with that gap, a film's efficiency would be 10.5%. That is as uncertain as the absorption near the edge.", "The shift exceeds the gap that it corrects, so the strength of the absorption near the edge is uncertain. Where that absorption is strong, the index is uncertain too, even at long wavelengths. In a magnet one shift for all transitions is crude, and those within an ion's own shell, which colour many such crystals, are missing. With Np, spin–orbit coupling could lower the edge by anything from almost nothing to about 1.2 eV, and no value from this spectrum is corrected for that. If p, d or f levels of Np form a band edge, spin–orbit coupling mixes them, which can brighten a weak or forbidden transition, though not one that parity forbids, and can shrink the spread between polarisations. r²SCAN+rVV10 misplaces the f levels of Np, so the transitions from or to them are unreliable.", "A weaker band lies below the main absorption, and the onset at 1 per μm may be either's.", "The remaining notes are on the crystal's structure and ground state.", "The magnetic order is undecided, since the lowest states are too close to rank with confidence.", "The gap depends on the order: in r²SCAN+rVV10 and on the same k-points, another state, with opposed spins and no net moment, has a gap that is 0.07 eV wider."]}, "run_times": {"this_property": ["HSE06 single point with band energies (12 atoms, 3×3×3 k-mesh, bands at 9 k-points, spin-polarised): 6.8 min on 16 vCPUs (Intel Xeon).", "HSE06 single point with band energies (12 atoms, 3×3×3 k-mesh, bands at 9 k-points, spin-polarised): 5.2 min on 32 vCPUs (Intel Xeon).", "PBEsol+U single point, 3 runs (12 atoms, 8 k-points, spin-polarised): 13 to 89 s each on 4 vCPUs (Intel Xeon), summing to 2.6 min.", "PBEsol+U search for the lowest filling of the orbitals (12 atoms, 8 k-points, spin-polarised, light settings): 91 s on 4 vCPUs (Intel Xeon).", "r²SCAN+rVV10 single point with independent-particle optics, 2 runs (12 atoms, 120 k-points, spin-polarised): 1.9 min (1 k-point for the optics, 33 empty bands) and 9.4 min (85 empty bands, k·p interpolation between the k-points) on 16 vCPUs (Intel Xeon).", "Together these used 7.9 vCPU-hours."]}}